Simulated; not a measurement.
{"formula": "Pd6BiTe", "space_group": "P4/mmm", "property": "electric field gradients and quadrupole couplings", "method": {"name": "r²SCAN", "program": "our DFT code", "known_error": "In our tests on 74 crystals, 83 quadrupole couplings of various elements lay typically 10% from the measured ones, and within 25% four times in five, though small ones can be far off."}, "notes": ["The gradients are for atoms at rest. Vzz is the tensor's principal value of largest size. A coupling is the size of eQVzz/h, for the isotope's tabulated quadrupole moment Q (Stone, IAEA, INDC(NDS)-0833, 2021, and for Bi arXiv:2503.19488). A site's number counts its element's sites in the structure's order. The gradients are calculated with harder PAW data than usual, which can change the gradients at elements other than Bi by about a tenth.", "Spin–orbit coupling is left out, which can move the gradients at and beside Bi and Te. In our tests it moved some heavy elements' by next to nothing, and Bi's in Bi₂Se₃ by over half."], "caution": "Some of these results are doubtful; see the notes after them.", "values": {"sites": {"Pd1": {"Vzz_1e21_V_per_m2": -9.0, "asymmetry": 0.0, "isotope": "105Pd", "quadrupole_coupling_size_MHz": 144, "highest_NQR_line_MHz": 43.1}, "Pd2": {"Vzz_1e21_V_per_m2": -7.28, "asymmetry": 0.0, "isotope": "105Pd", "quadrupole_coupling_size_MHz": 116, "highest_NQR_line_MHz": 34.9}, "Pd3": {"Vzz_1e21_V_per_m2": -7.3, "asymmetry": 0.17, "isotope": "105Pd", "quadrupole_coupling_size_MHz": 116, "highest_NQR_line_MHz": 34.7}, "Bi": {"Vzz_1e21_V_per_m2": -4.02, "asymmetry": 0.0, "Vzz_axis": "along c", "isotope": "209Bi", "quadrupole_coupling_size_MHz": 41.0, "highest_NQR_line_MHz": 6.83}, "Te": {"Vzz_1e21_V_per_m2": null}}}, "structure": {"cell": {"a": 4.076, "c": 8.212}, "sites": [["Pd", "1a", 0, 0, 0], ["Pd", "1b", 0, 0, 0.5], ["Pd", "4i", 0, 0.5, 0.249], ["Bi", "1c", 0.5, 0.5, 0], ["Te", "1d", 0.5, 0.5, 0.5]], "relaxed_in": "r²SCAN", "starting_structure": "a calculated one from the Alexandria database"}, "ground_state": {"method": "r²SCAN", "program": "our DFT code", "energy_above_hull_meV_per_atom": 83, "magnetic_order": "none"}, "notes_on_the_results": {"notes": ["In 10²¹ V/m², Vzz comes out as −1.31 (asymmetry 0.00) at Te. That isn't given as a value, since it changes much with the k-points.", "By Löwdin's projections, Bi's p orbital along the axis of Vzz holds 1.01 electrons, and the two across it 0.99 each on average. These counts move charge from anions to cations, so they compare only between sites with like neighbours, and to about 0.03 electron. In our tests an imbalance of under 0.2 electron followed the gradient poorly.", "The gradient at Pd1, Pd2 and Pd3 is what is left of large parts that cancel. In our repeats of gradients over 0.3 × 10²¹ V/m² that passed our other checks, our DFT code's and VASP's sizes differed by over a quarter at 3 of 36 sites of Pd and 12 of 55 of Pt.", "At Pd1, Pd2 and Pd3, a coarser mesh of k-points may change the gradient by up to a quarter, or by 0.04 × 10²¹ V/m² where it is small."]}, "run_times": {"this_property": ["Our DFT code, r²SCAN single point with electric field gradients (8 atoms, 2,744 k-points, 800 eV cutoff): 36 s on 16 vCPUs (Intel Xeon).", "Our DFT code, r²SCAN single point with electric field gradients (8 atoms, 1,352 k-points, 800 eV cutoff): 78 s on 4 vCPUs (Intel Xeon).", "Our DFT code, r²SCAN single point (8 atoms, 648 k-points): 20 s on 4 vCPUs (Intel Xeon).", "Together these used 16 vCPU-minutes."]}}